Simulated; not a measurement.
{"formula": "Ti4Ni3Pd", "space_group": "R-3m", "property": "optical response and colour of a metal", "method": {"name": "r²SCAN", "program": "dft", "known_error": "In our tests on 21 metals, its reflectance near 633 nm missed the measured one by 4 percentage points in the median, but by 19 to 28 in copper, TiN and AuAl₂, and in an earlier test by 38 in VN."}, "notes": ["The spectrum is that of independent particles, without local fields or spin–orbit coupling. The free electrons' damping isn't calculated, but taken as 0.1 eV. The transitions between bands are smeared by 0.1 eV, and their lifetimes, which would smooth peaks and dips, are left out.", "A reflectance is a flat surface's at normal incidence, and the colour is that of its mirror reflection in daylight. They and ε are means over polarisations. The film is free-standing and has that mean ε, and the sunlight is AM1.5G. The sphere is far smaller than the wavelength, and a value for a range is a mean over photon energy. The dip is the lowest clear local minimum from 390 to 750 nm, and its place is only rough.", "These are the figures of the magnetic order that is given, and can change much with that order. The plasma energy and colour can be far off if the moments are false.", "The lowest plasmon is taken as the first energy at which ε₁ rises through zero with an ε₂ under 2, or under 5 if that zero is sharp. The strongest peak of energy loss can lie far higher. Over 8 eV ε₁ often grazes zero, so the plasmon can be many eV wide, and another zero could have counted. Its energy hasn't been tested against measurement.", "The remaining notes are on the crystal's structure and ground state.", "r²SCAN can give a metal moments that are too large, or that the real one lacks, and can choose the wrong order."], "caution": "The crystal's structure or ground state is in some doubt; see the notes after the results.", "values": {"unscreened_plasma_energy_of_free_electrons_eV": 3.49, "polarisation_of_plasmon_and_onset": "none, as they are those of the mean ε", "lowest_plasmon_eV": 14.42, "interband_onset_eV": null, "reflectance_percent": {"450 nm": 50, "550 nm": 42, "633 nm": 40, "650 nm": 42}, "permittivity_at_633_nm": {"ε1": 2.6, "ε2": 11}, "dip_in_reflectance": {"wavelength_nm": 610, "reflectance_percent": 39}, "interband_ε2": {"0.5 eV": 111, "0.75 eV": 54, "1 eV": 31, "1.25 eV": 23, "1.5 eV": 16, "2 eV": 11, "3 eV": 20, "5 eV": 9.7}, "colour_CIELAB": {"L*": 71, "a*": 0, "b*": -8, "C*": 8}, "sunlight_absorbed_by_an_opaque_piece_percent": 42, "daylight_through_a_10_nm_film_percent": 31, "width_of_hyperbolic_range_eV": 0.0, "absorption_of_a_small_sphere_in_water_um2_per_um3": {"400 to 700 nm": 13, "700 to 1350 nm": 7.0}, "mean_interband_ε2_from_800_to_2500_nm": 40}, "structure": {"cell": {"a": 4.301, "c": 20.963}, "sites": [["Ti", "6c", 0, 0, 0.1173], ["Ti", "6c", 0, 0, 0.3675], ["Ni", "3a", 0, 0, 0], ["Ni", "6c", 0, 0, 0.2389], ["Pd", "3b", 0, 0, 0.5]], "relaxed_in": "r²SCAN", "starting_structure": "a calculated one from the Alexandria database"}, "ground_state": {"method": "r²SCAN", "program": "dft", "energy_above_hull_meV_per_atom": 82, "magnetic_order": "ferromagnetic", "kind_of_order_is_decided_in_this_method": false}, "notes_on_the_results": {"notes": ["The mean ε₁ first rises through zero at 1.85 eV, but with an ε₂ of 11 that is too damped to count as a plasmon. The lowest zero that is sharp, or has little loss, is the plasmon at 14.42 eV.", "Up to 8 eV, the mean ε₂ of the transitions between bands has a local peak of 20 at 2.9 eV. It is already over 1 at 0.3 eV, the lowest energy that is looked at, so no onset is given. A clear window, in which it stays under 1 just above the plasmon, is looked for only where the plasmon lies under 5 eV.", "Between 0.5 and 5 eV, a small sphere of it in water absorbs with its most prominent peak at 1.82 eV, where its cross-section for each volume is 16 μm² per μm³ and ε is −1.2 + 11i for the polarisation that absorbs most. By 5 eV that cross-section has risen further, to 50. The sphere's plasmon needs ε₁ near −3.5 and a small ε₂.", "From 3.01 eV to 3.72 eV, ε₁ is negative for one polarisation and positive for another. But to count as hyperbolic it has to be larger in size than ε₂ in both, and no such range is 0.05 eV wide. Within that stretch it comes nearest at 3.36 eV, where ε is 1.1 + 16i across c and −2.7 + 16i along c.", "The remaining notes are on the crystal's structure and ground state.", "The magnetic order is undecided, since the lowest states are too close to rank with confidence."]}, "run_times": {"this_property": ["r²SCAN single point with independent-particle optics (8 atoms, 864 k-points, 138 bands, k·p interpolation between the k-points, spin-polarised): 63 s on 16 vCPUs (AMD EPYC)."]}}